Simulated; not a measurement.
{"material": "amorphous Hf₀.₈La₀.₂O₁.₃₈N₀.₃₅ on 4H-SiC", "family": "amorphous insulators on GaN and silicon carbide", "design": {"channel": "4H-SiC", "host": "Hf", "guest": "La", "share": 0.2, "nitrogen": 0.2}, "what": "one periodic stack of amorphous Hf₀.₈La₀.₂O₁.₃₈N₀.₃₅ and 4H-SiC(0001), with two interfaces", "formula": "Hf28La7C120H24N15O56Si120", "method": "Quenched from the melt with the learned potential PET-MAD, and partly relaxed in r²SCAN with the channel's inner planes held. The barriers use this stack's line-up, HSE06 edges for the channel, and dielectric-dependent PBE0 edges for the vibrating glass. The channel is two mirrored halves, whose backs are capped with hydrogen and face each other across a gap.", "check_against_measurements": {"summary": "Barriers for holes were compared with 18 photoemission values from three groups, mostly of simple oxides on GaN. A change of insulator within one group's values was 0.63 eV off, against 1.03 eV for predicting no change, but among the metal oxides alone it was hardly better than predicting no change. Barriers for electrons failed the same check (1.6 eV off, no better than no change), and oxynitrides, the interface's own dipole and the other properties are unchecked.", "properties": {"barrier for holes": {"bar": "missed, with an error in a change of 0.63 eV, where 0.5 was allowed and predicting no change gives 1.03", "least_change_taken_as_resolved": "0.65 eV"}}, "failed": {"barrier for electrons": "an error in a change of 1.63 eV, against a bar of 0.50 and 1.60 for predicting no change"}}, "known_limit": "Against 12 measured cases on GaN and SiC, ten of this method's conduction edges were within about 0.8 eV, as often high as low. MgO's was about 3 eV too low, and that of an oxide of Al and Ti 1.5 eV too high. So a change in the barrier for electrons between insulators was no better than predicting none.", "caveats": ["By our own rule, a cell is partly crystallised if its cations' strongest Bragg peak is over half a perfect crystal's. Glassy ones have 0.15 to 0.4 of it, and some lie between.", "The hybrid's gaps of these glasses can miss those of real films by about 2 eV either way. Silica's is 9.9 eV against a measured 8.9 (Afanas'ev and Stesmans, 2000), and MgO's barriers on GaN are 2.3 eV for holes and 0.1 for electrons, against a measured 1.2 and 2.8 (Supardan and colleagues, 2019)."], "against_photoemission": "This very pair wasn't compared. In the check's HfO₂ on 4H-SiC, the insulator's conduction edge over the channel's valence edge is 0.23 eV above one group's measured value, and the barrier for holes is 0.57 eV above one group's measured value. Nitrogen moves the valence edge, and this design may miss by another amount.", "quench_ps": 13.8, "partly_crystallised": false, "strongest_bragg_peak_of_the_cations": 0.31, "barriers_ev": {"electrons": 0.129, "holes": 1.382}, "r2scan_gap_at_one_k_point_ev": 2.631, "largest_force_left_ev_angstrom": 0.069, "structure_from_learned_potential": {"lattice_angstrom": [[9.228, 5.328, 0.0], [-9.228, 5.328, 0.0], [0.0, 0.0, 44.654]], "sites_fractional": [["Si", 0.0008, 0.5044, 0.6139], ["Si", 0.1656, 0.838, 0.6127], ["Si", 0.9984, 0.9996, 0.6138], ["Si", 0.1642, 0.3366, 0.6121], ["Si", 0.3343, 0.6733, 0.614], ["Si", 0.3324, 0.1725, 0.615], ["Si", 0.4984, 0.506, 0.6169], ["Si", 0.6682, 0.8376, 0.612], ["Si", 0.4988, 0.0026, 0.6143], ["Si", 0.6664, 0.3351, 0.6152], ["Si", 0.8327, 0.6665, 0.6136], ["Si", 0.8368, 0.1743, 0.6144], ["C", 0.1677, 0.6715, 0.6], ["C", 0.3329, 0.0055, 0.6002], ["C", 0.1645, 0.1681, 0.6001], ["C", 0.3334, 0.5048, 0.6005], ["C", 0.5007, 0.8367, 0.5994], ["C", 0.4996, 0.339, 0.6014], ["C", 0.6653, 0.6678, 0.6005], ["C", 0.8347, 0.0044, 0.5998], ["C", 0.6665, 0.1685, 0.6006], ["C", 0.8331, 0.5009, 0.5999], ["C", 0.9987, 0.8348, 0.5992], ["C", 0.0003, 0.3386, 0.5988], ["Si", 0.1668, 0.6673, 0.5574], ["Si", 0.3335, 0.0015, 0.5576], ["Si", 0.1663, 0.1665, 0.5575], ["Si", 0.3338, 0.5011, 0.5576], ["Si", 0.5, 0.8339, 0.5572], ["Si", 0.4999, 0.3346, 0.5583], ["Si", 0.6659, 0.666, 0.5577], ["Si", 0.8337, 0.001, 0.5573], ["Si", 0.6665, 0.167, 0.5579], ["Si", 0.8331, 0.4997, 0.5576], ["Si", 0.9997, 0.8336, 0.5571], ["Si", 0.9997, 0.3342, 0.557], ["C", 0.1667, 0.5, 0.5433], ["C", 0.3333, 0.8333, 0.5433], ["C", 0.1667, 1.0, 0.5433], ["C", 0.3333, 0.3333, 0.5433], ["C", 0.5, 0.6667, 0.5433], ["C", 0.5, 0.1667, 0.5433], ["C", 0.6667, 0.5, 0.5433], ["C", 0.8333, 0.8333, 0.5433], ["C", 0.6667, 1.0, 0.5433], ["C", 0.8333, 0.3333, 0.5433], ["C", 0.0, 0.6667, 0.5433], ["C", 0.0, 0.1667, 0.5433], ["Si", 0.1667, 0.5, 0.5009], ["Si", 0.3333, 0.8333, 0.5009], ["Si", 0.1667, 1.0, 0.5009], ["Si", 0.3333, 0.3333, 0.5009], ["Si", 0.5, 0.6667, 0.5009], ["Si", 0.5, 0.1667, 0.5009], ["Si", 0.6667, 0.5, 0.5009], ["Si", 0.8333, 0.8333, 0.5009], ["Si", 0.6667, 1.0, 0.5009], ["Si", 0.8333, 0.3333, 0.5009], ["Si", 0.0, 0.6667, 0.5009], ["Si", 0.0, 0.1667, 0.5009], ["C", 0.1667, 0.6667, 0.4868], ["C", 0.3333, 0.0, 0.4868], ["C", 0.1667, 0.1667, 0.4868], ["C", 0.3333, 0.5, 0.4868], ["C", 0.5, 0.8333, 0.4868], ["C", 0.5, 0.3333, 0.4868], ["C", 0.6667, 0.6667, 0.4868], ["C", 0.8333, 0.0, 0.4868], ["C", 0.6667, 0.1667, 0.4868], ["C", 0.8333, 0.5, 0.4868], ["C", 0.0, 0.8333, 0.4868], ["C", 0.0, 0.3333, 0.4868], ["Si", 0.1667, 0.6667, 0.4445], ["Si", 0.3333, 0.0, 0.4445], ["Si", 0.1667, 0.1667, 0.4445], ["Si", 0.3333, 0.5, 0.4445], ["Si", 0.5, 0.8333, 0.4445], ["Si", 0.5, 0.3333, 0.4445], ["Si", 0.6667, 0.6667, 0.4445], ["Si", 0.8333, 0.0, 0.4445], ["Si", 0.6667, 0.1667, 0.4445], ["Si", 0.8333, 0.5, 0.4445], ["Si", 0.0, 0.8333, 0.4445], ["Si", 0.0, 0.3333, 0.4445], ["C", 1.0, 0.5, 0.4306], ["C", 0.1667, 0.8333, 0.4306], ["C", 0.0, 0.0, 0.4306], ["C", 0.1667, 0.3333, 0.4306], ["C", 0.3333, 0.6667, 0.4306], ["C", 0.3333, 0.1667, 0.4306], ["C", 0.5, 0.5, 0.4306], ["C", 0.6667, 0.8333, 0.4306], ["C", 0.5, 1.0, 0.4306], ["C", 0.6667, 0.3333, 0.4306], ["C", 0.8333, 0.6667, 0.4306], ["C", 0.8333, 0.1667, 0.4306], ["Si", 1.0, 0.5, 0.3882], ["Si", 0.1667, 0.8333, 0.3882], ["Si", 0.0, 0.0, 0.3882], ["Si", 0.1667, 0.3333, 0.3882], ["Si", 0.3333, 0.6667, 0.3882], ["Si", 0.3333, 0.1667, 0.3882], ["Si", 0.5, 0.5, 0.3882], ["Si", 0.6667, 0.8333, 0.3882], ["Si", 0.5, 1.0, 0.3882], ["Si", 0.6667, 0.3333, 0.3882], ["Si", 0.8333, 0.6667, 0.3882], ["Si", 0.8333, 0.1667, 0.3882], ["C", 0.1667, 0.6667, 0.374], ["C", 0.3333, 0.0, 0.374], ["C", 0.1667, 0.1667, 0.374], ["C", 0.3333, 0.5, 0.374], ["C", 0.5, 0.8333, 0.374], ["C", 0.5, 0.3333, 0.374], ["C", 0.6667, 0.6667, 0.374], ["C", 0.8333, 0.0, 0.374], ["C", 0.6667, 0.1667, 0.374], ["C", 0.8333, 0.5, 0.374], ["C", 0.0, 0.8333, 0.374], ["C", 0.0, 0.3333, 0.374], ["H", 0.1667, 0.6667, 0.3501], ["H", 0.3333, 0.0, 0.3501], ["H", 0.1667, 0.1667, 0.3501], ["H", 0.3333, 0.5, 0.3501], ["H", 0.5, 0.8333, 0.3501], ["H", 0.5, 0.3333, 0.3501], ["H", 0.6667, 0.6667, 0.3501], ["H", 0.8333, 0.0, 0.3501], ["H", 0.6667, 0.1667, 0.3501], ["H", 0.8333, 0.5, 0.3501], ["H", 0.0, 0.8333, 0.3501], ["H", 0.0, 0.3333, 0.3501], ["Si", 0.9996, 0.4978, 0.9996], ["Si", 0.1699, 0.832, 0.9993], ["Si", 0.0066, 0.9999, 0.9998], ["Si", 0.1669, 0.3302, 0.9998], ["Si", 0.3315, 0.6612, 0.0003], ["Si", 0.3356, 0.1663, 0.0005], ["Si", 0.5004, 0.4968, 0.0], ["Si", 0.6708, 0.8354, 0.9995], ["Si", 0.5, 0.998, 0.9996], ["Si", 0.667, 0.3328, 0.0004], ["Si", 0.8312, 0.6682, 0.9962], ["Si", 0.8325, 0.1662, 0.9999], ["C", 0.1659, 0.6641, 0.0138], ["C", 0.3337, 0.9981, 0.0138], ["C", 0.1693, 0.1668, 0.0143], ["C", 0.3339, 0.4968, 0.0138], ["C", 0.5004, 0.831, 0.0133], ["C", 0.5021, 0.3331, 0.0145], ["C", 0.6667, 0.6661, 0.0131], ["C", 0.8371, 0.0015, 0.0133], ["C", 0.6662, 0.1654, 0.0138], ["C", 0.8341, 0.5014, 0.0126], ["C", 0.001, 0.8301, 0.0127], ["C", 1.0, 0.3323, 0.0136], ["Si", 0.1661, 0.6662, 0.0563], ["Si", 0.333, 0.9994, 0.0563], ["Si", 0.167, 0.1667, 0.0564], ["Si", 0.3336, 0.4994, 0.0563], ["Si", 0.5001, 0.8328, 0.0561], ["Si", 0.5005, 0.3336, 0.0566], ["Si", 0.667, 0.6666, 0.0558], ["Si", 0.834, 0.0003, 0.0561], ["Si", 0.6665, 0.1664, 0.0563], ["Si", 0.8337, 0.501, 0.0557], ["Si", 0.9999, 0.8323, 0.0557], ["Si", 0.9999, 0.3332, 0.0563], ["C", 0.1667, 0.5, 0.0704], ["C", 0.3333, 0.8333, 0.0704], ["C", 0.1667, 1.0, 0.0704], ["C", 0.3333, 0.3333, 0.0704], ["C", 0.5, 0.6667, 0.0704], ["C", 0.5, 0.1667, 0.0704], ["C", 0.6667, 0.5, 0.0704], ["C", 0.8333, 0.8333, 0.0704], ["C", 0.6667, 1.0, 0.0704], ["C", 0.8333, 0.3333, 0.0704], ["C", 0.0, 0.6667, 0.0704], ["C", 0.0, 0.1667, 0.0704], ["Si", 0.1667, 0.5, 0.1128], ["Si", 0.3333, 0.8333, 0.1128], ["Si", 0.1667, 1.0, 0.1128], ["Si", 0.3333, 0.3333, 0.1128], ["Si", 0.5, 0.6667, 0.1128], ["Si", 0.5, 0.1667, 0.1128], ["Si", 0.6667, 0.5, 0.1128], ["Si", 0.8333, 0.8333, 0.1128], ["Si", 0.6667, 1.0, 0.1128], ["Si", 0.8333, 0.3333, 0.1128], ["Si", 0.0, 0.6667, 0.1128], ["Si", 0.0, 0.1667, 0.1128], ["C", 0.1667, 0.6667, 0.1269], ["C", 0.3333, 0.0, 0.1269], ["C", 0.1667, 0.1667, 0.1269], ["C", 0.3333, 0.5, 0.1269], ["C", 0.5, 0.8333, 0.1269], ["C", 0.5, 0.3333, 0.1269], ["C", 0.6667, 0.6667, 0.1269], ["C", 0.8333, 0.0, 0.1269], ["C", 0.6667, 0.1667, 0.1269], ["C", 0.8333, 0.5, 0.1269], ["C", 0.0, 0.8333, 0.1269], ["C", 0.0, 0.3333, 0.1269], ["Si", 0.1667, 0.6667, 0.1692], ["Si", 0.3333, 0.0, 0.1692], ["Si", 0.1667, 0.1667, 0.1692], ["Si", 0.3333, 0.5, 0.1692], ["Si", 0.5, 0.8333, 0.1692], ["Si", 0.5, 0.3333, 0.1692], ["Si", 0.6667, 0.6667, 0.1692], ["Si", 0.8333, 0.0, 0.1692], ["Si", 0.6667, 0.1667, 0.1692], ["Si", 0.8333, 0.5, 0.1692], ["Si", 0.0, 0.8333, 0.1692], ["Si", 0.0, 0.3333, 0.1692], ["C", 1.0, 0.5, 0.1831], ["C", 0.1667, 0.8333, 0.1831], ["C", 0.0, 0.0, 0.1831], ["C", 0.1667, 0.3333, 0.1831], ["C", 0.3333, 0.6667, 0.1831], ["C", 0.3333, 0.1667, 0.1831], ["C", 0.5, 0.5, 0.1831], ["C", 0.6667, 0.8333, 0.1831], ["C", 0.5, 1.0, 0.1831], ["C", 0.6667, 0.3333, 0.1831], ["C", 0.8333, 0.6667, 0.1831], ["C", 0.8333, 0.1667, 0.1831], ["Si", 1.0, 0.5, 0.2255], ["Si", 0.1667, 0.8333, 0.2255], ["Si", 0.0, 0.0, 0.2255], ["Si", 0.1667, 0.3333, 0.2255], ["Si", 0.3333, 0.6667, 0.2255], ["Si", 0.3333, 0.1667, 0.2255], ["Si", 0.5, 0.5, 0.2255], ["Si", 0.6667, 0.8333, 0.2255], ["Si", 0.5, 1.0, 0.2255], ["Si", 0.6667, 0.3333, 0.2255], ["Si", 0.8333, 0.6667, 0.2255], ["Si", 0.8333, 0.1667, 0.2255], ["C", 0.1667, 0.6667, 0.2397], ["C", 0.3333, 0.0, 0.2397], ["C", 0.1667, 0.1667, 0.2397], ["C", 0.3333, 0.5, 0.2397], ["C", 0.5, 0.8333, 0.2397], ["C", 0.5, 0.3333, 0.2397], ["C", 0.6667, 0.6667, 0.2397], ["C", 0.8333, 0.0, 0.2397], ["C", 0.6667, 0.1667, 0.2397], ["C", 0.8333, 0.5, 0.2397], ["C", 0.0, 0.8333, 0.2397], ["C", 0.0, 0.3333, 0.2397], ["H", 0.1667, 0.6667, 0.2636], ["H", 0.3333, 0.0, 0.2636], ["H", 0.1667, 0.1667, 0.2636], ["H", 0.3333, 0.5, 0.2636], ["H", 0.5, 0.8333, 0.2636], ["H", 0.5, 0.3333, 0.2636], ["H", 0.6667, 0.6667, 0.2636], ["H", 0.8333, 0.0, 0.2636], ["H", 0.6667, 0.1667, 0.2636], ["H", 0.8333, 0.5, 0.2636], ["H", 0.0, 0.8333, 0.2636], ["H", 0.0, 0.3333, 0.2636], ["O", 0.1811, 0.8225, 0.9615], ["Hf", 0.1703, 0.468, 0.9312], ["O", 0.1905, 0.5219, 0.8395], ["Hf", 0.4008, 0.3673, 0.8731], ["N", 0.143, 0.8238, 0.7126], ["O", 0.5025, 0.4874, 0.9621], ["O", 0.8939, 0.8919, 0.7036], ["Hf", 0.4261, 0.6903, 0.7505], ["N", 0.8624, 0.7019, 0.7693], ["O", 0.2641, 0.4429, 0.8928], ["Hf", 0.3229, 0.3396, 0.6773], ["N", 0.5843, 0.7127, 0.7806], ["O", 0.8432, 0.6271, 0.7107], ["N", 0.8249, 0.674, 0.9573], ["N", 0.9822, 0.3087, 0.9094], ["O", 0.4294, 0.0354, 0.7075], ["O", 0.9957, 0.4913, 0.9613], ["Hf", 0.5945, 0.922, 0.8054], ["N", 0.4832, 0.519, 0.6567], ["Hf", 0.9836, 0.7989, 0.6801], ["Hf", 0.8347, 0.016, 0.6766], ["Hf", 0.7975, 0.9151, 0.8578], ["O", 0.9866, 0.981, 0.6512], ["N", 0.3391, 0.1177, 0.772], ["O", 0.4229, 0.3244, 0.7149], ["La", 0.1395, 0.6884, 0.8118], ["N", 0.9849, 0.0839, 0.871], ["La", 0.184, 0.993, 0.8732], ["Hf", 0.6855, 0.6094, 0.8001], ["O", 0.3956, 0.7531, 0.8159], ["Hf", 0.7267, 0.0783, 0.7383], ["Hf", 0.4933, 0.3089, 0.9349], ["O", 0.3447, 0.693, 0.6513], ["O", 0.6555, 0.9267, 0.7029], ["O", 0.0043, 0.7877, 0.8976], ["Hf", 0.6336, 0.6725, 0.9338], ["Hf", 0.3364, 0.9594, 0.7462], ["O", 0.3692, 0.7366, 0.7075], ["O", 0.718, 0.4287, 0.8122], ["O", 0.8273, 0.1733, 0.9626], ["O", 0.9852, 0.4898, 0.7763], ["N", 0.8597, 0.1878, 0.6525], ["La", 0.0041, 0.9904, 0.7907], ["O", 0.1279, 0.8902, 0.8256], ["O", 0.325, 0.2138, 0.9053], ["O", 0.6659, 0.3304, 0.9628], ["Hf", 0.5101, 0.7094, 0.679], ["O", 0.0121, 0.5063, 0.6507], ["N", 0.4723, 0.4112, 0.7913], ["O", 0.5141, 0.9228, 0.7599], ["La", 0.9132, 0.0499, 0.9293], ["O", 0.5485, 0.6433, 0.7203], ["Hf", 0.7594, 0.7614, 0.7375], ["O", 0.4928, 0.9877, 0.963], ["O", 0.2134, 0.7544, 0.7637], ["N", 0.6139, 0.1266, 0.8096], ["O", 0.3509, 0.1772, 0.9644], ["La", 0.3875, 0.7061, 0.8714], ["O", 0.7521, 0.7985, 0.8976], ["O", 0.1214, 0.2006, 0.7596], ["Hf", 0.8205, 0.3099, 0.8026], ["O", 0.16, 0.8398, 0.6503], ["Hf", 0.3225, 0.8665, 0.6806], ["O", 0.1871, 0.3761, 0.7058], ["O", 0.6852, 0.2373, 0.7374], ["O", 0.4778, 0.9858, 0.6503], ["O", 0.4852, 0.7411, 0.9186], ["Hf", 0.3362, 0.3007, 0.7561], ["La", 0.7814, 0.5866, 0.8747], ["O", 0.6666, 0.3335, 0.6513], ["O", 0.6837, 0.8423, 0.9627], ["O", 0.3235, 0.1862, 0.6518], ["O", 0.6157, 0.942, 0.8565], ["Hf", 0.4958, 0.2351, 0.8079], ["O", 0.8822, 0.2125, 0.7712], ["N", 0.4489, 0.2073, 0.8522], ["O", 0.0238, 0.006, 0.9636], ["O", 0.314, 0.6478, 0.9637], ["O", 0.8709, 0.5044, 0.9107], ["O", 0.1632, 0.3333, 0.9631], ["O", 0.8409, 0.6685, 0.6499], ["Hf", 0.0003, 0.6859, 0.9348], ["O", 0.9066, 0.3137, 0.841], ["N", 0.2703, 0.4933, 0.7671], ["O", 0.8159, 0.9514, 0.7551], ["Hf", 0.3678, 0.8328, 0.9346], ["O", 0.9077, 0.1825, 0.7102], ["La", 0.6571, 0.3592, 0.6994], ["Hf", 0.0646, 0.3581, 0.7478], ["Hf", 0.0172, 0.3615, 0.6781], ["O", 0.6306, 0.2245, 0.9074], ["O", 0.9996, 0.4714, 0.717], ["Hf", 0.0647, 0.3095, 0.8652], ["O", 0.1832, 0.6544, 0.9146], ["O", 0.8011, 0.9791, 0.8146], ["O", 0.1625, 0.3394, 0.6495], ["O", 0.6727, 0.8435, 0.6498], ["O", 0.2391, 0.3109, 0.8385], ["O", 0.5026, 0.5641, 0.8452], ["N", 0.5694, 0.4863, 0.904], ["Hf", 0.3463, 0.5025, 0.8123], ["Hf", 0.0033, 0.6435, 0.7402], ["N", 0.3825, 0.9327, 0.8911], ["Hf", 0.8194, 0.321, 0.9322], ["Hf", 0.5491, 0.0973, 0.8709], ["O", 0.8032, 0.7455, 0.835]]}, "structure_after_r2scan": {"lattice_angstrom": [[9.228, 5.328, 0.0], [-9.228, 5.328, 0.0], [0.0, 0.0, 44.654]], "sites_fractional": [["Si", 0.9997, 0.502, 0.6141], ["Si", 0.1654, 0.8356, 0.6135], ["Si", 0.9979, 0.9977, 0.6142], ["Si", 0.163, 0.3355, 0.612], ["Si", 0.3345, 0.672, 0.614], ["Si", 0.3312, 0.1692, 0.6146], ["Si", 0.4971, 0.5018, 0.617], ["Si", 0.6673, 0.8344, 0.6122], ["Si", 0.498, 0.0011, 0.6143], ["Si", 0.666, 0.3329, 0.6149], ["Si", 0.8331, 0.6654, 0.6145], ["Si", 0.8357, 0.1712, 0.6143], ["C", 0.1672, 0.6697, 0.6004], ["C", 0.3318, 0.0028, 0.6002], ["C", 0.1637, 0.1667, 0.6002], ["C", 0.3331, 0.5031, 0.6006], ["C", 0.5007, 0.8354, 0.5995], ["C", 0.4988, 0.3359, 0.6013], ["C", 0.6652, 0.6653, 0.6008], ["C", 0.834, 0.0015, 0.5999], ["C", 0.6658, 0.1665, 0.6004], ["C", 0.8328, 0.5002, 0.6001], ["C", 0.9988, 0.8332, 0.5998], ["C", 0.9993, 0.3367, 0.5987], ["Si", 0.1667, 0.667, 0.5576], ["Si", 0.3331, 0.0008, 0.5576], ["Si", 0.1658, 0.1661, 0.5575], ["Si", 0.3339, 0.5009, 0.5577], ["Si", 0.5001, 0.8338, 0.5573], ["Si", 0.4998, 0.3342, 0.5583], ["Si", 0.6659, 0.6652, 0.5579], ["Si", 0.8336, 0.0004, 0.5574], ["Si", 0.6665, 0.1664, 0.5579], ["Si", 0.8332, 0.4998, 0.5578], ["Si", 0.9997, 0.8332, 0.5574], ["Si", 0.9994, 0.3339, 0.557], ["C", 0.1667, 0.5, 0.5433], ["C", 0.3333, 0.8333, 0.5433], ["C", 0.1667, 1.0, 0.5433], ["C", 0.3333, 0.3333, 0.5433], ["C", 0.5, 0.6667, 0.5433], ["C", 0.5, 0.1667, 0.5433], ["C", 0.6667, 0.5, 0.5433], ["C", 0.8333, 0.8333, 0.5433], ["C", 0.6667, 1.0, 0.5433], ["C", 0.8333, 0.3333, 0.5433], ["C", 0.0, 0.6667, 0.5433], ["C", 0.0, 0.1667, 0.5433], ["Si", 0.1667, 0.5, 0.5009], ["Si", 0.3333, 0.8333, 0.5009], ["Si", 0.1667, 1.0, 0.5009], ["Si", 0.3333, 0.3333, 0.5009], ["Si", 0.5, 0.6667, 0.5009], ["Si", 0.5, 0.1667, 0.5009], ["Si", 0.6667, 0.5, 0.5009], ["Si", 0.8333, 0.8333, 0.5009], ["Si", 0.6667, 1.0, 0.5009], ["Si", 0.8333, 0.3333, 0.5009], ["Si", 0.0, 0.6667, 0.5009], ["Si", 0.0, 0.1667, 0.5009], ["C", 0.1667, 0.6667, 0.4868], ["C", 0.3333, 0.0, 0.4868], ["C", 0.1667, 0.1667, 0.4868], ["C", 0.3333, 0.5, 0.4868], ["C", 0.5, 0.8333, 0.4868], ["C", 0.5, 0.3333, 0.4868], ["C", 0.6667, 0.6667, 0.4868], ["C", 0.8333, 0.0, 0.4868], ["C", 0.6667, 0.1667, 0.4868], ["C", 0.8333, 0.5, 0.4868], ["C", 0.0, 0.8333, 0.4868], ["C", 0.0, 0.3333, 0.4868], ["Si", 0.1667, 0.6667, 0.4445], ["Si", 0.3333, 0.0, 0.4445], ["Si", 0.1667, 0.1667, 0.4445], ["Si", 0.3333, 0.5, 0.4445], ["Si", 0.5, 0.8333, 0.4445], ["Si", 0.5, 0.3333, 0.4445], ["Si", 0.6667, 0.6667, 0.4445], ["Si", 0.8333, 0.0, 0.4445], ["Si", 0.6667, 0.1667, 0.4445], ["Si", 0.8333, 0.5, 0.4445], ["Si", 0.0, 0.8333, 0.4445], ["Si", 0.0, 0.3333, 0.4445], ["C", 1.0, 0.5, 0.4306], ["C", 0.1667, 0.8333, 0.4306], ["C", 0.0, 0.0, 0.4306], ["C", 0.1667, 0.3333, 0.4306], ["C", 0.3333, 0.6667, 0.4306], ["C", 0.3333, 0.1667, 0.4306], ["C", 0.5, 0.5, 0.4306], ["C", 0.6667, 0.8333, 0.4306], ["C", 0.5, 1.0, 0.4306], ["C", 0.6667, 0.3333, 0.4306], ["C", 0.8333, 0.6667, 0.4306], ["C", 0.8333, 0.1667, 0.4306], ["Si", 1.0, 0.5, 0.3882], ["Si", 0.1667, 0.8333, 0.3882], ["Si", 0.0, 0.0, 0.3882], ["Si", 0.1667, 0.3333, 0.3882], ["Si", 0.3333, 0.6667, 0.3882], ["Si", 0.3333, 0.1667, 0.3882], ["Si", 0.5, 0.5, 0.3882], ["Si", 0.6667, 0.8333, 0.3882], ["Si", 0.5, 1.0, 0.3882], ["Si", 0.6667, 0.3333, 0.3882], ["Si", 0.8333, 0.6667, 0.3882], ["Si", 0.8333, 0.1667, 0.3882], ["C", 0.1667, 0.6667, 0.374], ["C", 0.3333, 0.0, 0.374], ["C", 0.1667, 0.1667, 0.374], ["C", 0.3333, 0.5, 0.374], ["C", 0.5, 0.8333, 0.374], ["C", 0.5, 0.3333, 0.374], ["C", 0.6667, 0.6667, 0.374], ["C", 0.8333, 0.0, 0.374], ["C", 0.6667, 0.1667, 0.374], ["C", 0.8333, 0.5, 0.374], ["C", 0.0, 0.8333, 0.374], ["C", 0.0, 0.3333, 0.374], ["H", 0.1667, 0.6667, 0.3501], ["H", 0.3333, 0.0, 0.3501], ["H", 0.1667, 0.1667, 0.3501], ["H", 0.3333, 0.5, 0.3501], ["H", 0.5, 0.8333, 0.3501], ["H", 0.5, 0.3333, 0.3501], ["H", 0.6667, 0.6667, 0.3501], ["H", 0.8333, 0.0, 0.3501], ["H", 0.6667, 0.1667, 0.3501], ["H", 0.8333, 0.5, 0.3501], ["H", 0.0, 0.8333, 0.3501], ["H", 0.0, 0.3333, 0.3501], ["Si", 0.9997, 0.4967, 0.9993], ["Si", 0.1693, 0.8315, 0.9991], ["Si", 0.0052, 0.9993, 1.0], ["Si", 0.167, 0.3303, 1.0], ["Si", 0.331, 0.6617, 0.0006], ["Si", 0.3324, 0.1645, 0.0011], ["Si", 0.4993, 0.4982, 0.0007], ["Si", 0.67, 0.8347, 0.9994], ["Si", 0.4986, 0.9964, 0.9993], ["Si", 0.666, 0.3302, 0.9992], ["Si", 0.8315, 0.6671, 0.9963], ["Si", 0.8329, 0.1653, 0.9996], ["C", 0.1651, 0.6638, 0.0139], ["C", 0.3333, 0.9976, 0.0138], ["C", 0.1677, 0.1662, 0.0147], ["C", 0.3332, 0.4971, 0.0142], ["C", 0.5003, 0.8308, 0.0134], ["C", 0.5018, 0.3327, 0.014], ["C", 0.6667, 0.666, 0.0132], ["C", 0.8361, 0.0005, 0.0134], ["C", 0.6656, 0.1642, 0.0132], ["C", 0.8327, 0.499, 0.012], ["C", 0.0007, 0.8298, 0.0128], ["C", 0.9998, 0.3316, 0.0136], ["Si", 0.1658, 0.6661, 0.0562], ["Si", 0.3329, 0.9991, 0.0562], ["Si", 0.1666, 0.1666, 0.0565], ["Si", 0.3334, 0.4994, 0.0565], ["Si", 0.5001, 0.8328, 0.056], ["Si", 0.5008, 0.3335, 0.0564], ["Si", 0.667, 0.6666, 0.0559], ["Si", 0.8338, 0.0002, 0.056], ["Si", 0.6663, 0.1662, 0.056], ["Si", 0.8332, 0.5002, 0.0554], ["Si", 0.9999, 0.8321, 0.0556], ["Si", 0.9999, 0.333, 0.0561], ["C", 0.1667, 0.5, 0.0704], ["C", 0.3333, 0.8333, 0.0704], ["C", 0.1667, 1.0, 0.0704], ["C", 0.3333, 0.3333, 0.0704], ["C", 0.5, 0.6667, 0.0704], ["C", 0.5, 0.1667, 0.0704], ["C", 0.6667, 0.5, 0.0704], ["C", 0.8333, 0.8333, 0.0704], ["C", 0.6667, 1.0, 0.0704], ["C", 0.8333, 0.3333, 0.0704], ["C", 0.0, 0.6667, 0.0704], ["C", 0.0, 0.1667, 0.0704], ["Si", 0.1667, 0.5, 0.1128], ["Si", 0.3333, 0.8333, 0.1128], ["Si", 0.1667, 1.0, 0.1128], ["Si", 0.3333, 0.3333, 0.1128], ["Si", 0.5, 0.6667, 0.1128], ["Si", 0.5, 0.1667, 0.1128], ["Si", 0.6667, 0.5, 0.1128], ["Si", 0.8333, 0.8333, 0.1128], ["Si", 0.6667, 1.0, 0.1128], ["Si", 0.8333, 0.3333, 0.1128], ["Si", 0.0, 0.6667, 0.1128], ["Si", 0.0, 0.1667, 0.1128], ["C", 0.1667, 0.6667, 0.1269], ["C", 0.3333, 0.0, 0.1269], ["C", 0.1667, 0.1667, 0.1269], ["C", 0.3333, 0.5, 0.1269], ["C", 0.5, 0.8333, 0.1269], ["C", 0.5, 0.3333, 0.1269], ["C", 0.6667, 0.6667, 0.1269], ["C", 0.8333, 0.0, 0.1269], ["C", 0.6667, 0.1667, 0.1269], ["C", 0.8333, 0.5, 0.1269], ["C", 0.0, 0.8333, 0.1269], ["C", 0.0, 0.3333, 0.1269], ["Si", 0.1667, 0.6667, 0.1692], ["Si", 0.3333, 0.0, 0.1692], ["Si", 0.1667, 0.1667, 0.1692], ["Si", 0.3333, 0.5, 0.1692], ["Si", 0.5, 0.8333, 0.1692], ["Si", 0.5, 0.3333, 0.1692], ["Si", 0.6667, 0.6667, 0.1692], ["Si", 0.8333, 0.0, 0.1692], ["Si", 0.6667, 0.1667, 0.1692], ["Si", 0.8333, 0.5, 0.1692], ["Si", 0.0, 0.8333, 0.1692], ["Si", 0.0, 0.3333, 0.1692], ["C", 1.0, 0.5, 0.1831], ["C", 0.1667, 0.8333, 0.1831], ["C", 0.0, 0.0, 0.1831], ["C", 0.1667, 0.3333, 0.1831], ["C", 0.3333, 0.6667, 0.1831], ["C", 0.3333, 0.1667, 0.1831], ["C", 0.5, 0.5, 0.1831], ["C", 0.6667, 0.8333, 0.1831], ["C", 0.5, 1.0, 0.1831], ["C", 0.6667, 0.3333, 0.1831], ["C", 0.8333, 0.6667, 0.1831], ["C", 0.8333, 0.1667, 0.1831], ["Si", 1.0, 0.5, 0.2255], ["Si", 0.1667, 0.8333, 0.2255], ["Si", 0.0, 0.0, 0.2255], ["Si", 0.1667, 0.3333, 0.2255], ["Si", 0.3333, 0.6667, 0.2255], ["Si", 0.3333, 0.1667, 0.2255], ["Si", 0.5, 0.5, 0.2255], ["Si", 0.6667, 0.8333, 0.2255], ["Si", 0.5, 1.0, 0.2255], ["Si", 0.6667, 0.3333, 0.2255], ["Si", 0.8333, 0.6667, 0.2255], ["Si", 0.8333, 0.1667, 0.2255], ["C", 0.1667, 0.6667, 0.2397], ["C", 0.3333, 0.0, 0.2397], ["C", 0.1667, 0.1667, 0.2397], ["C", 0.3333, 0.5, 0.2397], ["C", 0.5, 0.8333, 0.2397], ["C", 0.5, 0.3333, 0.2397], ["C", 0.6667, 0.6667, 0.2397], ["C", 0.8333, 0.0, 0.2397], ["C", 0.6667, 0.1667, 0.2397], ["C", 0.8333, 0.5, 0.2397], ["C", 0.0, 0.8333, 0.2397], ["C", 0.0, 0.3333, 0.2397], ["H", 0.1667, 0.6667, 0.2636], ["H", 0.3333, 0.0, 0.2636], ["H", 0.1667, 0.1667, 0.2636], ["H", 0.3333, 0.5, 0.2636], ["H", 0.5, 0.8333, 0.2636], ["H", 0.5, 0.3333, 0.2636], ["H", 0.6667, 0.6667, 0.2636], ["H", 0.8333, 0.0, 0.2636], ["H", 0.6667, 0.1667, 0.2636], ["H", 0.8333, 0.5, 0.2636], ["H", 0.0, 0.8333, 0.2636], ["H", 0.0, 0.3333, 0.2636], ["O", 0.1791, 0.8202, 0.9615], ["Hf", 0.1837, 0.4708, 0.9307], ["O", 0.2139, 0.5271, 0.8407], ["Hf", 0.4099, 0.3596, 0.8724], ["N", 0.1533, 0.8313, 0.7133], ["O", 0.4995, 0.4921, 0.9627], ["O", 0.894, 0.8956, 0.7062], ["Hf", 0.4089, 0.6822, 0.7518], ["N", 0.8677, 0.7165, 0.7693], ["O", 0.2772, 0.4393, 0.893], ["Hf", 0.3123, 0.3262, 0.6767], ["N", 0.5822, 0.697, 0.7798], ["O", 0.8622, 0.6322, 0.7102], ["N", 0.8256, 0.6705, 0.9573], ["N", 0.9976, 0.3122, 0.9093], ["O", 0.4524, 0.016, 0.7102], ["O", 0.9969, 0.4913, 0.9613], ["Hf", 0.6241, 0.9212, 0.7996], ["N", 0.4809, 0.5078, 0.6572], ["Hf", 0.9872, 0.8039, 0.6814], ["Hf", 0.8295, 0.0085, 0.6767], ["Hf", 0.814, 0.915, 0.8565], ["O", 0.9858, 0.979, 0.6518], ["N", 0.3273, 0.1038, 0.7731], ["O", 0.4094, 0.3103, 0.7144], ["La", 0.1548, 0.6782, 0.8128], ["N", 0.999, 0.0841, 0.8715], ["La", 0.1981, 0.986, 0.8749], ["Hf", 0.6898, 0.6025, 0.8003], ["O", 0.4122, 0.7422, 0.8111], ["Hf", 0.6903, 0.0839, 0.7328], ["Hf", 0.485, 0.3179, 0.9382], ["O", 0.3474, 0.6921, 0.6515], ["O", 0.6443, 0.9173, 0.7006], ["O", 0.0058, 0.7825, 0.8976], ["Hf", 0.6434, 0.6747, 0.9335], ["Hf", 0.3271, 0.9478, 0.7458], ["O", 0.3618, 0.7165, 0.7076], ["O", 0.7205, 0.4267, 0.8145], ["O", 0.8301, 0.1717, 0.9624], ["O", 0.9805, 0.4998, 0.7789], ["N", 0.8578, 0.1807, 0.6522], ["La", 0.0291, 0.972, 0.7932], ["O", 0.1412, 0.8823, 0.8267], ["O", 0.3352, 0.2116, 0.9056], ["O", 0.6592, 0.322, 0.961], ["Hf", 0.5107, 0.7008, 0.6796], ["O", 0.0086, 0.5013, 0.6508], ["N", 0.4774, 0.4006, 0.7893], ["O", 0.5057, 0.921, 0.7601], ["La", 0.9177, 0.0502, 0.9286], ["O", 0.5529, 0.6407, 0.7205], ["Hf", 0.7504, 0.7771, 0.7408], ["O", 0.4898, 0.9832, 0.9627], ["O", 0.2232, 0.7387, 0.7624], ["N", 0.6197, 0.1217, 0.811], ["O", 0.3401, 0.1726, 0.965], ["La", 0.4159, 0.7043, 0.8705], ["O", 0.7524, 0.8014, 0.897], ["O", 0.1101, 0.1822, 0.7606], ["Hf", 0.824, 0.3121, 0.8032], ["O", 0.161, 0.8362, 0.6512], ["Hf", 0.3279, 0.8589, 0.6804], ["O", 0.1692, 0.3466, 0.7056], ["O", 0.6821, 0.2632, 0.7309], ["O", 0.4764, 0.9848, 0.6503], ["O", 0.481, 0.7275, 0.9196], ["Hf", 0.3292, 0.2893, 0.7559], ["La", 0.7843, 0.5772, 0.8732], ["O", 0.6667, 0.33, 0.6508], ["O", 0.6837, 0.8395, 0.9627], ["O", 0.3187, 0.1777, 0.6515], ["O", 0.6284, 0.9297, 0.8523], ["Hf", 0.494, 0.2239, 0.8073], ["O", 0.8587, 0.2191, 0.7673], ["N", 0.4524, 0.198, 0.8517], ["O", 0.021, 0.0043, 0.9639], ["O", 0.3157, 0.6491, 0.9641], ["O", 0.8691, 0.4985, 0.9107], ["O", 0.1689, 0.3352, 0.9633], ["O", 0.8419, 0.6688, 0.6511], ["Hf", 0.001, 0.6792, 0.9348], ["O", 0.9287, 0.3201, 0.8392], ["N", 0.2652, 0.4757, 0.7671], ["O", 0.7595, 0.9515, 0.7573], ["Hf", 0.3698, 0.8278, 0.9337], ["O", 0.8904, 0.1741, 0.7098], ["La", 0.6595, 0.4014, 0.6959], ["Hf", 0.054, 0.3332, 0.7467], ["Hf", 0.0094, 0.3539, 0.6778], ["O", 0.6757, 0.196, 0.9001], ["O", 0.0113, 0.4708, 0.7181], ["Hf", 0.0781, 0.309, 0.8654], ["O", 0.1836, 0.6518, 0.915], ["O", 0.8303, 0.9835, 0.8134], ["O", 0.1603, 0.3399, 0.6493], ["O", 0.6713, 0.8354, 0.6497], ["O", 0.2523, 0.3111, 0.8384], ["O", 0.5248, 0.5549, 0.8431], ["N", 0.576, 0.4844, 0.9043], ["Hf", 0.3612, 0.5014, 0.811], ["Hf", 0.0071, 0.6363, 0.7407], ["N", 0.3939, 0.921, 0.8884], ["Hf", 0.8254, 0.3141, 0.9304], ["Hf", 0.5618, 0.0837, 0.8656], ["O", 0.8188, 0.7456, 0.8346]]}, "definitions": "The barrier for holes is the channel's valence edge less the insulator's, and that for electrons is the insulator's conduction edge less the channel's. By our own rule, the glass's valence edge passes over one filled level for every 20 anions, which in oxides usually puts it 0.2 to 0.7 eV under the highest, and with nitrogen can put it further. Its conduction edge passes over up to as many empty levels that are spread over fewer than ten atoms.", "run_times": ["r²SCAN and HSE06 on the channel's crystal (8 atoms): 8 s on 16 vCPUs (Intel Xeon).", "melt, quench and vibrations of the glass with PET-MAD, 6 runs (98 atoms): 1,783 to 2,175 s each on 4 vCPUs (AMD EPYC).", "r²SCAN relaxation of the glass in the DFT code, 6 runs (98 atoms): 280 to 659 s each on 16 vCPUs (AMD EPYC, Intel Xeon).", "levels of the glass in the DFT code, once with HSE06 and twice with dielectric-dependent PBE0, 6 runs (98 atoms): 668 to 1,405 s each on 16 vCPUs (AMD EPYC, Intel Xeon).", "melt and quench of the insulator on the channel with PET-MAD, 10 runs (274 atoms): 1,277 to 2,899 s each on 16 vCPUs (AMD EPYC).", "r²SCAN relaxation of the stack in the DFT code, 10 runs (370 atoms): 274 to 670 s each on 16 vCPUs (AMD EPYC, Intel Xeon)."]}